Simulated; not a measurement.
{"what": "One Ar atom of 75 eV hits bare TiN(100), along the normal, as an ion from a plasma would", "aimed_at": "a point 0.1 Å from the highest Ti atom", "series": "Other records change one of the energy, the projectile, the angle, the aim and the surface.", "method": "Born–Oppenheimer dynamics on r²SCAN forces from plane-wave PAW DFT in VASP, at a cutoff of 400 eV, with the PAW files Ti_sv_GW, N_GW_new and Ar_GW, the Γ point, Gaussian smearing of 0.2 eV and no dipole correction. Our script moved the atoms by velocity Verlet, with a varying time step. The slab was relaxed in r²SCAN, to forces of 0.03 eV/Å, and starts at rest, with no thermal or zero-point motion. The Ar arrives as a neutral atom with 75 eV far from the surface, and stands for an ion that has been neutralised on its way in. The atoms at the slab's back are on weak springs, with friction and a mass of at least 16 daltons, so that they take up the shock as a deep solid would. Atoms over 5.3 Å to the side of the first contact have a weaker friction, which takes up what would have spread sideways, unless the projectile has touched them or they're off their sites. Spin-polarised states are tried as atoms come loose, but only for H and for those with two or more unpaired electrons when free, and not always for fast ones, which can be taken out from 1 Å beyond a bond's length. If a trial's state is lower, and the atom or group that gains the moment is loose, that gets the difference back as motion, having been pulled back by too high a state. Otherwise the difference is lost. Whatever comes clear of the slab is taken out of the cell, and its energy is corrected for the rest of its way by calculating it and the slab apart. The run ends 60 fs after the last atom had 1 eV or was on its way out, or at a limit of time or steps. It goes on for up to 510 fs after the hardest collision while a halogen, or a projectile heavier than He, is driven in and most of the energy is potential, since it may then rebound. If a bond has changed, an atom other than H is over 2 Å from its place, or the slab has gained or lost an atom, it's then relaxed with its back held, which is a sudden quench.", "surface": "The slab was cut from the bulk crystal, with 4 atomic layers. The lowest 2 are held at the bulk's places. For this impact it was repeated sideways, to 2.5 times the area and thickened by 2.1 Å of its crystal. The cell is Ti₁₀₀N₁₀₀, over 178 Å², and 8.5 Å thick. Here only 40 atoms count as its back, and the rest are free.", "known_errors": "This is one trajectory, and no yield or mean. The first collision changes smoothly with the aim and the energy, but what leaves and what damage stays can change wholly with a shift of a few tenths of an Å, as a real surface's vibrations would bring. The surface is undamaged, where one under a plasma is soon disordered. The electrons stay in their ground state, so an ion's neutralisation energy and any heating of the electrons are left out. Along the part of its path that lies no more than 1 Å outside the slab, Lindhard and Scharff's formula puts the projectile's loss to them at 0.3 eV (under 1% of its energy), which is only a rough guide for so slow an atom. The usual cells' sizes and frictions were tested with the learned potential NEP89 and a ZBL repulsion, on 780 impacts of Ar at 25 to 75 eV on 13 surfaces, against cells of about 800 to 1,500 atoms, which for the amorphous ones were wider but no deeper. The projectile's fate was the same in 97%, and the energy that it kept differed by a mean 0.4% of the impact's. Where either cell lost an atom off its top, both lost as many in about 70%. The counts of broken bonds differed by 28% of their mean. This sort of impact hasn't been checked against measurements.", "depths": "Depths count down from the host's top, which is the highest atom of its own elements in the slab at rest, outside any loose molecule, and are negative above that. Bonds are judged by distance.", "first_atoms_near_the_line_of_flight_in_r²SCAN": [{"atom": "Ti", "depth_Å": 0.18, "off_the_line_by_Å": 0.1, "bonded_to": "5 N", "its_shortest_bond_Å": 1.99, "Bader_charge_e": 1.83}, {"atom": "N", "depth_Å": 2.16, "off_the_line_by_Å": 0.1, "bonded_to": "6 Ti", "its_shortest_bond_Å": 1.99, "Bader_charge_e": -1.83}, {"atom": "Ti", "depth_Å": 4.26, "off_the_line_by_Å": 0.1, "bonded_to": "6 N", "its_shortest_bond_Å": 2.1, "Bader_charge_e": 1.81}, {"atom": "N", "depth_Å": 6.42, "off_the_line_by_Å": 0.1, "bonded_to": "6 Ti", "its_shortest_bond_Å": 2.03, "Bader_charge_e": -1.8}], "outcome_in_r²SCAN": "The Ar is reflected, and keeps 4.83 eV (6.4% of its energy). Nothing else leaves within 512 fs. The impact reaches the slab's back, so the slab wasn't relaxed.", "the_trajectory_in_r²SCAN": {"fs": 512, "steps": 258, "the_projectile's_greatest_depth_Å": -0.77, "its_closest_approaches_Å": {"N": 2.17, "Ti": 1.22}, "what_came_clear": [{"what": "Ar", "through": "the top", "clear_after_fs": 106, "kinetic_energy_far_away_eV": 4.83, "degrees_from_the_normal": 14, "turned_by_degrees": 166, "cost_of_the_rest_of_its_way_when_taken_out_eV": 0.01}], "greatest_kinetic_energy_of_one_of_the_slab's_atoms_eV": {"Ti": {"in_the_trajectory": 50.85, "from_a_head-on_collision_of_two_free_atoms": 74.39}, "N": {"in_the_trajectory": 18.01, "from_a_head-on_collision_of_two_free_atoms": 57.66}}, "where_the_energy_is_at_the_end_eV": {"the_motion_of_all_that_left": 4.83, "the_motion_of_all_that_stayed": 10.24, "potential_energy": 19.41, "taken_up_by_friction": 39.43, "lost_by_the_total's_error": 1.1}, "some_steps": {"columns": ["fs", "the projectile's depth, Å", "its kinetic energy, eV", "its nearest atom, Å", "the slab's kinetic energy, eV", "the potential energy, eV"], "rows": [[0.7, -4.07, 75.03, "Ti 4.25", 0.0, -0.03], [4.1, -3.42, 75.02, "Ti 3.60", 0.0, -0.05], [7.5, -2.77, 74.99, "Ti 2.95", 0.0, -0.02], [10.9, -2.12, 74.26, "Ti 2.30", 0.0, 0.7], [14.4, -1.47, 65.49, "Ti 1.66", 0.17, 9.19], [18.6, -0.88, 14.22, "Ti 1.22", 16.59, 44.57], [20.5, -0.78, 1.62, "Ti 1.33", 39.21, 34.05], [38.0, -1.29, 3.92, "N 2.63", 47.09, 23.91], [51.4, -1.87, 4.45, "N 2.88", 32.37, 37.48], [65.3, -2.5, 4.75, "N 2.93", 22.17, 42.93], [92.8, -3.79, 4.85, "N 4.05", 14.64, 47.13], [106.3, -4.43, 4.84, "N 4.62", 20.82, 39.37], [147.8, null, null, null, 17.59, 39.05], [478.4, null, null, null, 12.86, 18.34]]}}, "the_hardest_collision": {"about": "The step with the greatest force on the projectile, before anything had left. Its potential energy counts from the slab at rest and the projectile far away, and is a single point in each method on r²SCAN's structures. ", "fs": 18.6, "depth_Å": -0.88, "nearest_atom": "Ti", "distance_Å": 1.22, "r²SCAN_force_eV_per_Å": 145.2, "the_projectile's_kinetic_energy_eV": 14.22, "potential_energy_eV": {"r²SCAN": 44.57, "r²SCAN+rVV10": 44.37, "PBEsol": 43.06, "RPBE": 44.97}, "the_methods'_spread": "1.91 eV, which is 3% of the impact's energy"}, "starting_structure": {"about": "36 atoms at and beneath the first contact, relaxed in r²SCAN. All places are in Cartesian Å, with x and y from the aim, and z from the host's top. The line of flight crosses x = y = 0 at z = -0.18.", "cell": [[12.673, 4.224, 0.0], [-4.224, 12.673, 0.0], [0.0, 0.0, 22.5]], "atoms": ["N 2.02 -0.03 0.00", "N -0.09 2.08 0.00", "N -0.09 -2.15 0.00", "N -2.21 -0.03 0.00", "N 4.13 2.08 0.00", "N 2.02 4.19 0.00", "N 4.13 -2.15 0.00", "N 2.02 -4.26 0.00", "N -2.21 4.19 0.00", "N -4.32 2.08 0.00", "N -2.21 -4.26 0.00", "Ti -0.09 -0.03 -0.18", "Ti 2.02 2.08 -0.18", "Ti 2.02 -2.15 -0.18", "Ti -2.21 2.08 -0.18", "Ti -2.21 -2.15 -0.18", "Ti 4.13 -0.03 -0.18", "Ti -0.09 4.19 -0.18", "Ti -0.09 -4.26 -0.18", "Ti -4.32 -0.03 -0.18", "N -0.09 -0.03 -2.16", "N 2.02 2.08 -2.16", "N 2.02 -2.15 -2.16", "N -2.21 2.08 -2.16", "N -2.21 -2.15 -2.16", "N 4.13 -0.03 -2.16", "N -0.09 4.19 -2.16", "N -0.09 -4.26 -2.16", "Ti 2.02 -0.03 -2.18", "Ti -0.09 2.08 -2.18", "Ti -0.09 -2.15 -2.18", "Ti -2.21 -0.03 -2.18", "Ti -0.09 -0.03 -4.26", "N 2.02 -0.03 -4.28", "N -0.09 2.08 -4.28", "N -0.09 -2.15 -4.28"]}, "run_times": ["r²SCAN relaxation in VASP, 2 runs (200 atoms): 3,911 to 8,617 s each on 32 vCPUs (AMD EPYC).", "single points of a free atom or molecule in VASP, in several spin states (r²SCAN) (1 atoms): 32 s on 16 vCPUs (AMD EPYC).", "a leg of a r²SCAN trajectory in VASP, 10 runs (201 atoms): 11,227 to 12,618 s each on 32 vCPUs (AMD EPYC, Intel Xeon).", "single points in VASP (r²SCAN, r²SCAN+rVV10, PBEsol, RPBE), 2 runs (200 to 201 atoms): 2,329 to 2,605 s each on 32 vCPUs (AMD EPYC).", "single points of a free atom or molecule in VASP, in several spin states (r²SCAN, r²SCAN+rVV10, PBEsol, RPBE) (1 atoms): 54 s on 16 vCPUs (AMD EPYC).", "r²SCAN single point in VASP, with Bader's charges by critic2 (200 atoms): 1,158 s on 32 vCPUs (AMD EPYC)."]}